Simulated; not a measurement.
{"material": "amorphous Ge₃₄Si₃₁Se₃₅", "family": "infrared chalcogenide glasses", "design": {"base": "Se", "second": "Ge", "second_percent": 34, "third": "Si", "third_percent": 31, "fourth": null, "fourth_percent": 0}, "nominal_atomic_percent": {"Ge": 34.0, "Se": 35.0, "Si": 31.0}, "method": "One cell of this glass, which learned potentials quenched from the melt and DFT then relaxed. One cell's values scatter about the glass's. The melts were cooled under a load, which was chosen to bring six trial glasses near their measured densities. So fast a quench leaves more disorder than a real glass has, and the composition may really crystallise or unmix. The cells were relaxed in r²SCAN+rVV10 at one k-point, without spin, first by VASP and then more tightly by our DFT code, which moved this cell's atoms by up to 1.17 Å. The density, the neighbours, the spectrum and HSE06's levels are our DFT code's, of the cells as it left them. The moduli, the formation energy and any dielectric constant are VASP's, of the cells as VASP had left them. A cell counts as relaxed if no force is over 0.15 eV/Å. A learned potential proposes how the ions follow a strain or a field, and directions in which it slides are pinned. That can leave one cell's modulus a fifth too high. The moduli are Voigt's averages, an upper bound. Neighbours are counted within 0.4 Å of the sum of their covalent radii but not across four-membered rings, and their means are over the atoms. The mean bond length averages each kind of bond's median. The formation energy is from the elements' crystals and molecules, whose runs had their own cutoff and k-meshes, with no correction. The electrons' responses are plain r²SCAN's. The spectrum is our DFT code's, of independent electrons on a 2×2×2 mesh, with the empty bands raised by HSE06's shift. Tauc's line is fitted where α is 100,000 to 400,000 per cm. The index is at 1550 nm, from that spectrum alone. The index leaves out the defects' absorption, below the Tauc gap or under 0.25 eV in r²SCAN. From that cut up to the foot of the range of Tauc's fit, or to 0.2 eV above the cut if that is higher, ε₂ is capped by a curve of Tauc's form, (1 − cut/E)², which is scaled to meet the spectrum there, so that ε₂ falls to zero with no step. That shape is a choice. The cut, and the share of ε₂ that the cap keeps, are the whole glass's. A nearly gapless cell's index can be a fifth from the others'. In plain r²SCAN this cell's gap is 0.80 eV at Γ, but 0.75 eV on the spectrum's mesh, so a gap at Γ overstates its band gap.", "check_against_measurements": {"summary": "Against measurements on chalcogenide films and glasses, this method's mean error, and its root-mean-square error in a change, were: density 3% low and 4% (32 cases, and 1 with no value); Young's modulus 14% low and 20% (32 cases); index 7% high and 11% (18 cases); dielectric constant κ 4% high and 24% (8 cases, and 2 with no value); Tauc gap 22% low and 29% (27 cases). Over amorphous materials of all sorts, they were 1% high and 2% for 50 bond lengths, and 1% high and 13% for 53 coordination numbers. Between like materials the Tauc gap did no better than predicting no change. There were too few cases to judge dielectric constant κ. No formation energy or thermal conductivity was compared. The check didn't have the cap on the spectrum, or our DFT code's relaxation, spectra and levels, so the errors with those are untested.", "properties": {"density": {"bar": "met", "least_change_taken_as_resolved": "10%"}, "Young's modulus": {"bar": "missed, with an error in a change of 20%, against a bar of 13% and 44% for predicting no change", "least_change_taken_as_resolved": "22%"}, "refractive index": {"bar": "missed, with an error in a change of 11%, against a bar of 3.5% and 22% for predicting no change", "least_change_taken_as_resolved": "13%"}, "mean bond length": {"bar": "missed, with an error in a change of 2.7% among films, against a bar of 2% and 22% for predicting no change", "least_change_taken_as_resolved": "4%"}, "mean coordination number": {"bar": "missed, with an error in a change of 13% (15% among films), against a bar of 10% and 69% for predicting no change", "least_change_taken_as_resolved": "17%"}}, "failed": {"Tauc gap, between like materials": "an error in a change of 29%, against a bar of 9% and 24% for predicting no change"}}, "atoms_in_the_cell": {"Ge": 34, "Se": 35, "Si": 31}, "density_g_per_cm3": 4.056, "youngs_modulus_gpa": null, "mean_coordination": 3.26, "mean_bond_length_angstrom": 2.392, "formation_energy_ev_per_atom": -0.064, "static_dielectric_constant": 14.874, "refractive_index": 3.204, "tauc_gap_ev": 1.304, "bulk_modulus_gpa": null, "shear_modulus_gpa": null, "electronic_dielectric_constant": 10.451, "hse06_gap_between_levels_at_gamma_ev": 1.166, "failures": [], "structure_from_the_learned_potential": {"cubic_cell_side_angstrom": 13.592, "positions_angstrom": {"Ge": [[3.302, 11.887, 1.521], [5.547, 5.971, 10.904], [2.744, 8.081, 10.067], [12.735, 2.062, 2.432], [13.364, 13.468, 12.343], [3.895, 0.8, 12.217], [3.384, 7.633, 0.144], [7.477, 2.554, 11.104], [12.678, 9.568, 0.053], [10.247, 1.752, 2.231], [7.202, 5.701, 9.122], [11.404, 7.319, 6.486], [3.866, 3.185, 12.814], [3.512, 12.511, 3.867], [6.08, 4.128, 12.374], [10.198, 12.893, 7.371], [5.762, 0.879, 10.588], [1.129, 0.311, 3.124], [1.581, 2.535, 9.786], [5.29, 0.332, 4.666], [7.38, 7.592, 7.512], [4.278, 2.715, 4.661], [2.14, 4.208, 11.469], [5.007, 12.439, 13.328], [9.659, 3.33, 7.511], [10.705, 0.392, 12.454], [5.34, 1.745, 8.347], [10.315, 1.433, 6.119], [12.217, 5.734, 11.855], [7.422, 3.279, 8.678], [9.554, 8.836, 7.434], [5.112, 13.222, 6.972], [6.555, 11.433, 7.892], [10.972, 5.334, 1.489]], "Se": [[12.889, 1.978, 9.288], [3.584, 5.16, 7.941], [0.948, 10.036, 4.496], [7.626, 6.875, 1.13], [3.096, 1.862, 2.55], [13.011, 10.853, 11.371], [10.127, 8.921, 13.196], [13.408, 2.402, 13.564], [9.008, 6.036, 10.728], [6.259, 0.717, 0.87], [9.085, 0.386, 9.185], [7.41, 10.519, 1.381], [2.826, 12.388, 7.38], [10.175, 9.048, 9.752], [1.158, 7.431, 1.888], [5.142, 4.884, 2.315], [12.248, 11.951, 8.119], [7.848, 11.374, 11.648], [12.536, 1.948, 5.477], [0.958, 12.394, 1.141], [3.506, 7.333, 5.023], [4.265, 11.272, 10.66], [5.88, 8.15, 11.898], [1.671, 8.788, 8.059], [8.186, 11.136, 4.67], [11.064, 11.629, 2.055], [2.301, 2.173, 6.059], [7.478, 3.299, 4.409], [6.859, 6.758, 5.324], [3.892, 9.508, 1.956], [2.025, 0.348, 10.698], [0.365, 5.203, 6.58], [13.358, 6.795, 10.021], [1.851, 8.756, 12.21], [10.125, 8.509, 3.394]], "Si": [[3.218, 2.868, 7.984], [2.382, 8.567, 3.507], [11.485, 3.801, 8.972], [9.877, 13.347, 1.009], [9.279, 6.482, 2.668], [9.656, 12.563, 10.877], [12.366, 5.857, 8.179], [7.722, 12.811, 1.706], [10.307, 5.169, 6.052], [3.299, 5.783, 10.133], [3.53, 9.012, 6.663], [9.595, 2.559, 12.297], [10.507, 4.305, 10.997], [8.685, 11.085, 6.885], [7.505, 13.24, 3.992], [9.361, 3.546, 0.862], [3.279, 3.884, 1.426], [7.085, 4.639, 0.888], [12.82, 4.42, 2.869], [0.39, 4.586, 13.039], [5.596, 9.204, 7.893], [11.744, 7.196, 0.043], [8.945, 1.532, 4.2], [9.601, 9.907, 1.662], [11.217, 11.05, 9.961], [6.34, 12.194, 10.143], [2.848, 10.988, 5.557], [8.537, 5.374, 4.606], [1.176, 5.082, 1.655], [12.352, 4.28, 5.221], [4.826, 9.156, 10.113]]}}, "structure_relaxed_by_dft": {"cubic_cell_side_angstrom": 13.57, "positions_angstrom": {"Ge": [[2.894, 12.994, 1.614], [5.567, 5.919, 10.858], [2.796, 8.033, 9.986], [12.578, 2.236, 2.227], [13.338, 13.387, 12.31], [3.94, 0.818, 12.025], [3.895, 7.814, 0.031], [7.525, 2.548, 11.058], [12.531, 9.617, 0.203], [10.137, 1.81, 2.212], [7.244, 5.667, 9.085], [11.464, 7.371, 6.453], [3.836, 3.147, 12.72], [3.773, 11.869, 3.634], [6.075, 4.077, 12.338], [10.272, 12.847, 7.373], [5.856, 0.856, 10.516], [0.388, 0.454, 3.29], [1.608, 2.522, 9.702], [5.284, 0.03, 4.491], [7.413, 7.585, 7.508], [4.302, 2.388, 4.556], [2.11, 4.219, 11.389], [4.687, 12.527, 13.489], [9.703, 3.375, 7.497], [10.717, 0.334, 12.496], [5.386, 1.704, 8.265], [10.316, 1.436, 6.144], [12.194, 5.795, 11.83], [7.471, 3.245, 8.638], [9.595, 8.796, 7.416], [5.149, 13.149, 6.871], [6.581, 11.404, 7.88], [10.912, 5.409, 1.451]], "Se": [[12.89, 1.942, 9.217], [3.739, 5.125, 7.881], [0.871, 9.976, 4.602], [7.498, 6.849, 1.151], [2.674, 1.789, 2.626], [13.059, 10.713, 11.463], [10.046, 8.99, 13.214], [13.273, 2.491, 13.41], [9.011, 5.984, 10.749], [6.2, 0.75, 0.845], [9.175, 0.364, 9.214], [7.291, 10.514, 1.432], [2.797, 12.447, 7.26], [10.232, 8.971, 9.759], [1.399, 7.469, 1.841], [5.097, 4.719, 2.321], [12.31, 11.882, 8.156], [7.871, 11.313, 11.642], [12.542, 1.977, 5.5], [0.559, 12.53, 1.195], [3.395, 7.207, 5.142], [4.292, 11.21, 10.653], [5.985, 8.154, 11.802], [1.663, 8.815, 8.058], [8.147, 11.078, 4.693], [10.907, 11.641, 2.232], [2.32, 2.201, 6.018], [7.437, 3.307, 4.519], [6.853, 6.751, 5.318], [4.063, 9.708, 2.453], [2.164, 0.325, 10.473], [0.399, 5.16, 6.561], [13.369, 6.78, 9.98], [1.994, 8.325, 12.237], [10.017, 8.5, 3.444]], "Si": [[3.267, 2.863, 7.945], [2.418, 8.562, 3.614], [11.528, 3.789, 8.97], [9.824, 13.334, 1.041], [9.202, 6.487, 2.661], [9.707, 12.484, 10.889], [12.363, 5.851, 8.132], [7.67, 12.804, 1.695], [10.335, 5.216, 6.013], [3.324, 5.752, 10.043], [3.534, 8.969, 6.655], [9.627, 2.529, 12.265], [10.554, 4.277, 10.982], [8.739, 11.06, 6.888], [7.551, 13.201, 3.994], [9.31, 3.577, 0.812], [3.244, 3.759, 1.384], [7.037, 4.598, 0.885], [12.769, 4.525, 2.825], [0.409, 4.676, 13.013], [5.613, 9.18, 7.825], [11.714, 7.25, 0.032], [8.92, 1.55, 4.246], [9.487, 9.914, 1.727], [11.278, 10.96, 9.999], [6.366, 12.129, 10.138], [2.779, 10.922, 5.576], [8.537, 5.362, 4.602], [1.212, 5.133, 1.656], [12.347, 4.301, 5.169], [4.851, 9.135, 10.031]]}}, "structure_as_vasp_had_left_it": {"cubic_cell_side_angstrom": 13.548, "positions_angstrom": {"Ge": [[3.148, 11.842, 1.443], [5.543, 5.943, 10.85], [2.708, 8.061, 10.011], [12.68, 2.077, 2.448], [13.36, 13.353, 12.305], [3.874, 0.84, 12.134], [3.774, 7.601, 0.013], [7.508, 2.55, 11.061], [12.557, 9.582, 0.13], [10.193, 1.712, 2.239], [7.229, 5.684, 9.087], [11.463, 7.364, 6.437], [3.831, 3.214, 12.736], [3.495, 12.425, 3.804], [6.081, 4.102, 12.332], [10.217, 12.829, 7.332], [5.786, 0.895, 10.568], [1.046, 0.382, 3.103], [1.567, 2.548, 9.713], [5.237, 0.36, 4.597], [7.39, 7.584, 7.497], [4.223, 2.729, 4.623], [2.098, 4.246, 11.384], [4.946, 12.444, 13.285], [9.658, 3.376, 7.48], [10.716, 0.318, 12.438], [5.329, 1.748, 8.316], [10.281, 1.435, 6.13], [12.162, 5.733, 11.838], [7.433, 3.255, 8.642], [9.564, 8.797, 7.359], [5.109, 13.2, 6.912], [6.527, 11.409, 7.867], [10.948, 5.336, 1.498]], "Se": [[12.845, 1.938, 9.179], [3.717, 5.149, 7.869], [0.897, 10.051, 4.574], [7.619, 6.836, 1.061], [3.055, 1.874, 2.476], [13.049, 10.705, 11.353], [10.039, 8.941, 13.18], [13.355, 2.42, 13.5], [9.005, 5.994, 10.738], [6.286, 0.781, 0.816], [9.124, 0.365, 9.185], [7.291, 10.486, 1.415], [2.778, 12.442, 7.3], [10.222, 8.951, 9.701], [0.872, 7.457, 2.057], [5.165, 4.841, 2.329], [12.264, 11.868, 8.085], [7.843, 11.244, 11.571], [12.498, 1.919, 5.402], [0.778, 12.33, 1.228], [3.444, 7.291, 5.007], [4.227, 11.244, 10.627], [5.867, 8.175, 11.878], [1.635, 8.79, 7.999], [8.011, 11.07, 4.673], [10.942, 11.575, 2.234], [2.244, 2.23, 6.022], [7.436, 3.291, 4.456], [6.822, 6.721, 5.315], [3.823, 9.504, 2.02], [2.105, 0.355, 10.53], [0.389, 5.139, 6.596], [13.333, 6.747, 9.992], [1.902, 8.441, 12.258], [10.006, 8.485, 3.455]], "Si": [[3.209, 2.887, 7.943], [2.267, 8.54, 3.515], [11.475, 3.779, 8.967], [9.865, 13.249, 1.028], [9.223, 6.461, 2.669], [9.669, 12.453, 10.844], [12.319, 5.839, 8.144], [7.692, 12.779, 1.673], [10.321, 5.203, 5.999], [3.293, 5.783, 10.03], [3.526, 8.971, 6.627], [9.603, 2.505, 12.27], [10.504, 4.251, 10.98], [8.674, 11.052, 6.853], [7.441, 13.2, 3.958], [9.345, 3.52, 0.857], [3.275, 3.914, 1.41], [7.073, 4.599, 0.897], [12.815, 4.421, 2.858], [0.396, 4.618, 13.029], [5.576, 9.167, 7.852], [11.698, 7.207, 0.049], [8.891, 1.512, 4.231], [9.495, 9.876, 1.716], [11.246, 10.951, 9.937], [6.329, 12.151, 10.125], [2.836, 10.955, 5.564], [8.518, 5.348, 4.593], [1.185, 5.166, 1.663], [12.341, 4.272, 5.189], [4.781, 9.148, 10.059]]}}, "notes_on_the_results": {"why_null": "Values of youngs_modulus_gpa, bulk_modulus_gpa and shear_modulus_gpa that aren't known to be sound are left out."}, "run_times": ["melt and quench on a learned NEP in LAMMPS, and an anneal on PET-MAD-S 1.6, 6 runs (100 atoms): 1,178 to 2,562 s each on 4 vCPUs (AMD EPYC, Intel Xeon).", "r²SCAN+rVV10 relaxation in our DFT code, 6 runs (100 atoms): 52 to 296 s each on 8 vCPUs (AMD EPYC, Intel Xeon).", "r²SCAN optical spectrum and HSE06 levels in our DFT code, 6 runs (100 atoms): 85 to 244 s each on 16 vCPUs (AMD EPYC)."]}